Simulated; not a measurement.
{"material": "GaN with Zn on 8.33% of the cation sites and Sn on 8.33% of the cation sites, stress-free", "series": ["GaN with 4 Zn on cation sites and 4 X on cation sites, in a cell of 48 formula units, stress-free: the element X changes", "GaN with 4 X on cation sites and 4 Sn on cation sites, in a cell of 48 formula units, stress-free: the element X changes", "GaN with n Zn on cation sites and n Sn on cation sites, in a cell of 48 formula units, stress-free: the number n changes"], "method": "Plane-wave PAW DFT in our DFT code, with static nuclei, in a neutral periodic cell of 48 formula units, Ga40Zn4Sn4N48. Structures were searched with the learned potential PET-MAD, which also proposed the steps, and relaxed on r²SCAN+rVV10's forces at the k-point (¼, ¼, ¼). Values in r²SCAN, PBEsol and LDA are each relaxed again in that functional, on its own lattice, and HSE06's are single points on the r²SCAN+rVV10 structures. Energies, gaps and charges are taken on four k-points that include Γ, after a search for lower electronic states, which also tries spin in the main method, and in the others if the gap is narrow. A gap is between the last filled and the first empty level there, a defect's included. The smooth cutoff is centred at 570 eV, or 510 eV in HSE06. The cell's size and c/a are free, and it keeps its hexagonal shape. The cations are in one fixed quasi-random arrangement. Coordinations are Hoppe's effective ones, with their weighted bond lengths. The dopants' and vacancies' sites aren't searched again in the reversed state, so it can differ in energy. Uniform reversal is a climbing elastic band on which the columns of atoms along c are held in step. The atoms are otherwise free. A barrier is its top over the starting state. That top wasn't tested for a second unstable direction, so a lower way may lie beside it. The polarisation is half the charge that a reversal moves along c, by Berry phases. Those phases, and the images' and the reversed state's energies, are at (¼, ¼, ¼). The steepest slope is the field along c at which the band's own path would run downhill throughout. Nothing is relaxed in a field, so it only estimates the intrinsic coercive field. Real films switch by nuclei and moving walls, at lower fields. The free path holds no atoms, and its barrier depends on the cell's size. It was searched with PET-MAD, on which its way between the saddles rests. The other methods have only the saddle that is highest in the main one.", "known_errors": ["The checks against measurements give mean differences, for r²SCAN+rVV10 unless another method is named. Our marks were set beforehand. A value's is in brackets, and changes between compositions or stresses have to be within 50% of their size, with 80% going the right way.", "The polarisation, against the remanent one of AlScN, AlBN, AlYN, AlGdN, GaScN and ZnMgO films: 7% off on 15 values (mark 10%); the changes are 37% off; 6 of 6 go the right way. This met our marks.", "The steepest slope of a uniform reversal's energy against its polarisation, in stress-free cells, against alloy films' coercive fields: 4.0 times as large on 9 values (mark 50%). This missed our marks. In clamped AlScN it's 6 times. Films switch by nuclei and moving walls.", "That slope's relative changes, against those of coercive fields: the changes are 39% off; 12 of 14 go the right way. This met our marks.", "Barriers have no measured values. Other dopants weren't checked, nor the effects of vacancies.", "VASP's r²SCAN+rVV10 differs by 1% on 6 barriers (of 228 meV per formula unit on average).", "In undoped crystals, on 24 barriers (of 409 meV per formula unit on average), the differences from the RPA are 3% for r²SCAN+rVV10, 4% for r²SCAN, 8% for PBEsol, 4% for LDA and 2% for HSE06.", "The free path is searched twice, the second time harder, and the lower sound one is kept. ", "Our DFT code warns that the Berry phases' mesh is coarse, but 2×2×4 k-points changed 7 polarisations by 0.2% at most.", "Another quasi-random arrangement of the dopants changed 12 uniform barriers by 4% on average, and 19 meV per formula unit at most."], "starting_state": {"r²SCAN+rVV10": {"a_A": 3.211, "c_A": 5.219, "c_over_a": 1.626, "mean_u": 0.3776, "least_and_most_buckling_of_a_column_A": [0.53, 0.68], "volume_per_cation_site_A3": 23.3, "by_element": {"Ga": {"coordination": 4.0, "bond_A": 1.947, "bader_charge_e": 1.66}, "Zn": {"coordination": 4.0, "bond_A": 2.027, "bader_charge_e": 1.12}, "Sn": {"coordination": 4.0, "bond_A": 2.049, "bader_charge_e": 2.04}, "N": {"coordination": 4.0, "bond_A": 1.961, "bader_charge_e": -1.65}}}, "gap_eV": {"r²SCAN+rVV10": 1.42, "HSE06": 2.31}}, "uniform_reversal": {"by the layered hexagonal structure": {"motion": "Each buckled layer flattens, and buckles the other way.", "barrier_meV_per_formula_unit": {"r²SCAN+rVV10": 422.8, "r²SCAN": 428.1, "PBEsol": 405.1, "LDA": 421.4, "HSE06": 423.9}, "polarisation_uC_per_cm2": {"r²SCAN+rVV10": 130.7, "r²SCAN": 130.0, "PBEsol": 130.4, "LDA": 133.2}, "steepest_slope_as_a_field_there_and_back_MV_per_cm": {"r²SCAN+rVV10": [34.8, 34.2], "r²SCAN": [33.8, 33.3], "PBEsol": [33.4, 33.0], "LDA": [35.1, 34.6]}, "reversed_state's_energy_meV_per_formula_unit": {"r²SCAN+rVV10": 1.3, "r²SCAN": 1.3, "PBEsol": 1.3, "LDA": 1.3}, "r²SCAN+rVV10": {"anions'_mean_travel_against_the_cations_A": 1.277, "effective_charge_of_an_anion_over_that_travel_e": -2.98, "images": {"charge_switched_uC_per_cm2": [0.0, 7.2, 19.1, 38.3, 64.1, 95.2, 130.5, 167.0, 198.5, 224.1, 242.6, 254.2, 261.4], "energy_meV_per_formula_unit": [0.0, 22.7, 82.8, 173.8, 284.7, 382.8, 423.6, 379.8, 278.2, 168.4, 81.0, 23.3, 1.3], "largest_force_left_eV_per_A": 0.07}}, "top": {"r²SCAN+rVV10": {"a_A": 3.334, "c_A": 4.752, "c_over_a": 1.425, "mean_u": 0.4999, "least_and_most_buckling_of_a_column_A": [0.0, 0.0], "volume_per_cation_site_A3": 22.87, "by_element": {"Ga": {"coordination": 3.5, "bond_A": 1.94, "bader_charge_e": 1.7}, "Zn": {"coordination": 3.3, "bond_A": 1.998, "bader_charge_e": 1.14}, "Sn": {"coordination": 4.4, "bond_A": 2.072, "bader_charge_e": 2.16}, "N": {"coordination": 3.5, "bond_A": 1.954, "bader_charge_e": -1.69}}}, "gap_eV": {"r²SCAN+rVV10": 1.33, "HSE06": 2.14}}}}, "lowest_free_path_found": {"search": "PET-MAD relaxed 10 paths, towards 1 reversed state. The one that was kept, by its r²SCAN+rVV10 top, began as the route by the layered hexagonal structure, taken by single columns. It has 17 high summits in PET-MAD, of which r²SCAN+rVV10 refined 1.", "barrier_meV_per_formula_unit": {"r²SCAN+rVV10": 114.6, "r²SCAN": 108.5, "PBEsol": 107.5, "LDA": 115.2, "HSE06": 104.9}, "r²SCAN+rVV10": {"barrier_eV_per_cell": 5.5, "barrier_over_the_lowest_uniform_one": 0.27, "columns_at_the_top": {"under a fifth of the way": 8, "on their way": 1, "over four fifths of the way": 15}}, "top": {"r²SCAN+rVV10": {"a_A": 3.227, "c_A": 5.293, "c_over_a": 1.64, "mean_u": 0.5385, "least_and_most_buckling_of_a_column_A": [-0.7, 0.73], "volume_per_cation_site_A3": 23.86, "by_element": {"Ga": {"coordination": 3.9, "bond_A": 1.943, "bader_charge_e": 1.67}, "Zn": {"coordination": 3.8, "bond_A": 2.023, "bader_charge_e": 1.11}, "Sn": {"coordination": 4.0, "bond_A": 2.047, "bader_charge_e": 2.05}, "N": {"coordination": 3.9, "bond_A": 1.957, "bader_charge_e": -1.65}}}, "gap_eV": {"r²SCAN+rVV10": 1.34, "HSE06": 2.19}}}, "changes": {"from": "GaN, stress-free", "the barrier to uniform reversal by the layered hexagonal structure, in meV per formula unit": {"r²SCAN+rVV10": -67.4, "r²SCAN": -67.3, "PBEsol": -63.0, "LDA": -65.6, "HSE06": -65.8, "methods_agree_on_the_sign": "yes"}, "the barrier on the lowest free path found, in meV per formula unit": {"r²SCAN+rVV10": -11.6, "r²SCAN": -11.5, "PBEsol": -11.0, "LDA": -11.4, "HSE06": -11.5, "methods_agree_on_the_sign": "yes"}, "the polarisation that reverses by the layered hexagonal structure, in μC/cm²": {"r²SCAN+rVV10": -3.5, "r²SCAN": -3.5, "PBEsol": -3.3, "LDA": -3.4, "methods_agree_on_the_sign": "yes"}}, "r²SCAN+rVV10_structure_at_the_top_by_the_layered_hexagonal_structure": {"cell_A": [[10.002, 0.0, 0.0], [0.0, 11.549, 0.0], [0.0, 0.0, 9.504]], "fractional_positions": {"Ga": "0.0032 0.9986 0.9681; 0.1687 0.2461 0.9676; 0.0019 0.1637 0.2178; 0.1665 0.4123 0.2114; 0.9966 0.9987 0.4710; 0.1640 0.2464 0.4709; 0.0002 0.1655 0.7210; 0.1640 0.4112 0.7271; 0.0024 0.5017 0.9599; 0.1657 0.7545 0.9510; 0.0024 0.6703 0.2180; 0.1668 0.9216 0.2284; 0.9985 0.5010 0.4796; 0.1630 0.7540 0.4869; 0.9994 0.6674 0.7210; 0.1664 0.9221 0.7109; 0.3321 0.0001 0.9667; 0.4974 0.2486 0.9593; 0.3339 0.1659 0.2262; 0.4980 0.4079 0.2120; 0.5038 0.2465 0.4788; 0.3329 0.1639 0.7120; 0.3342 0.4989 0.9561; 0.4983 0.7534 0.9488; 0.4988 0.9259 0.2195; 0.5015 0.7557 0.4899; 0.5009 0.9225 0.7199; 0.8338 0.2470 0.9620; 0.6635 0.1622 0.2093; 0.6686 0.9993 0.4723; 0.8315 0.2450 0.4769; 0.6659 0.1632 0.7290; 0.8350 0.4149 0.7215; 0.6642 0.4993 0.9532; 0.8372 0.7519 0.9607; 0.8340 0.9215 0.2098; 0.6678 0.4989 0.4863; 0.8362 0.7536 0.4789; 0.6702 0.6688 0.7209; 0.8326 0.9203 0.7294", "Zn": "0.3346 0.0009 0.4712; 0.5011 0.4115 0.7264; 0.3317 0.6684 0.7217; 0.6649 0.9988 0.9676", "Sn": "0.3291 0.6693 0.2157; 0.3342 0.4964 0.4837; 0.8354 0.4136 0.2182; 0.6673 0.6708 0.2188", "N": "0.0006 0.0013 0.2183; 0.1648 0.2489 0.2179; 0.9982 0.1653 0.4727; 0.1558 0.4120 0.4696; 0.9984 0.0012 0.7206; 0.1659 0.2476 0.7204; 0.0005 0.1663 0.9659; 0.1679 0.4159 0.9680; 0.0089 0.5060 0.2161; 0.1571 0.7576 0.2205; 0.9990 0.6650 0.4783; 0.1613 0.9170 0.4706; 0.9989 0.4982 0.7232; 0.1625 0.7543 0.7176; 0.0018 0.6663 0.9604; 0.1661 0.9164 0.9687; 0.3318 0.0016 0.2059; 0.5005 0.2453 0.2176; 0.3330 0.1733 0.4675; 0.5105 0.4123 0.4581; 0.3315 0.0006 0.7320; 0.5000 0.2431 0.7206; 0.3330 0.1677 0.9707; 0.4982 0.4178 0.9796; 0.3321 0.4916 0.2293; 0.4990 0.7623 0.2192; 0.3332 0.6740 0.4542; 0.5036 0.9165 0.4781; 0.3272 0.4969 0.7112; 0.5057 0.7501 0.7197; 0.3319 0.6649 0.9831; 0.4959 0.9147 0.9609; 0.6673 0.9993 0.2328; 0.8338 0.2397 0.2180; 0.6680 0.1665 0.4707; 0.8339 0.4155 0.4609; 0.6700 0.0004 0.7069; 0.8333 0.2514 0.7211; 0.6665 0.1714 0.9673; 0.8345 0.4173 0.9786; 0.6588 0.4968 0.2173; 0.8429 0.7548 0.2181; 0.6681 0.6659 0.4625; 0.8345 0.9153 0.4679; 0.6737 0.5030 0.7223; 0.8332 0.7518 0.7214; 0.6669 0.6671 0.9767; 0.8383 0.9152 0.9709"}}, "run_times": ["one route's r²SCAN+rVV10 relaxations and elastic bands in our DFT code, with starts and steps from PET-MAD (96 atoms): 964 s on 8 vCPUs (AMD EPYC 9755).", "a search for paths with PET-MAD, and its r²SCAN+rVV10 saddles in our DFT code, 2 runs (96 atoms): 1,746 to 6,610 s each on 16 vCPUs (AMD EPYC 9755, Intel Xeon 6975P-C).", "r²SCAN+rVV10 single points in our DFT code, with a search for lower electronic states and Bader charges (96 atoms): 798 s on 8 vCPUs (AMD EPYC 9755).", "the phases, bands and saddle relaxed again in r²SCAN, in our DFT code, with steps from PET-MAD (96 atoms): 765 s on 8 vCPUs (AMD EPYC 9755).", "r²SCAN single points in our DFT code, with a search for lower electronic states (96 atoms): 147 s on 8 vCPUs (AMD EPYC 9755).", "the phases, bands and saddle relaxed again in PBEsol, in our DFT code, with steps from PET-MAD (96 atoms): 462 s on 8 vCPUs (AMD EPYC 9755).", "PBEsol single points in our DFT code, with a search for lower electronic states (96 atoms): 203 s on 8 vCPUs (AMD EPYC 9755).", "the phases, bands and saddle relaxed again in LDA, in our DFT code, with steps from PET-MAD (96 atoms): 461 s on 8 vCPUs (AMD EPYC 9755).", "LDA single points in our DFT code, with a search for lower electronic states (96 atoms): 240 s on 8 vCPUs (AMD EPYC 9755).", "HSE06 single points in our DFT code, with a search for lower electronic states (96 atoms): 126 s on one H100.", "r²SCAN+rVV10 single points in our DFT code, with a search for lower electronic states and Berry phases (96 atoms): 262 s on 8 vCPUs (AMD EPYC 9755).", "r²SCAN single points in our DFT code, with a search for lower electronic states and Berry phases (96 atoms): 202 s on 8 vCPUs (AMD EPYC 9755).", "PBEsol single points in our DFT code, with a search for lower electronic states and Berry phases (96 atoms): 156 s on 8 vCPUs (AMD EPYC 9755).", "LDA single points in our DFT code, with a search for lower electronic states and Berry phases (96 atoms): 146 s on 8 vCPUs (AMD EPYC 9755)."]}